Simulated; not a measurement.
{"series": "Ions by the loss of Me from MMe3(OMe2), in the gas", "what_changes": "the central atom, M", "about": "These values are gathered from the members' own records, and the series may have further members that aren't given here. A pair of members is compared in the methods that have both. The methods disagree on it if two put it in opposite orders, each by more than any stated margin, and it's otherwise too close to tell if one is within that margin. Signs are counted likewise. A percentage is null where the mean size is within the margin. Agreement between methods doesn't show that they're right.", "quantities": [{"quantity": "the threshold at 0 K of dissociative attachment, with the electron on what is lost, in eV", "methods_and_checks": ["A threshold is the least energy that an electron has to bring for the parts at rest, with no barrier or resonance calculated, and a negative one means that the step gives out energy. Single points in PySCF, in a triple-zeta basis with diffuse functions (quadruple zeta for CCSD(T)), on ωB97X-D3(BJ) structures, with a shared spin–orbit shift and, unless the value is vertical, zero-point energy. A member may never have been made. Each ion has the lowest form that any start reached. Other isomers weren't searched for, and may lie lower. Thresholds of attachment aren't checked against measurements."], "members": [{"member": "e⁻ + BMe3(OMe2) → BMe2(OMe2) + CH3⁻", "ωB97M-V": 4.26, "PBE0-D3(BJ)": 4.12, "r²SCAN-D4": 3.96, "B2GP-PLYP-D3(BJ)": 4.18, "CCSD(T)": 4.16}, {"member": "e⁻ + AlMe3(OMe2) → AlMe2(OMe2) + CH3⁻", "ωB97M-V": 3.77, "PBE0-D3(BJ)": 3.6, "r²SCAN-D4": 3.52, "B2GP-PLYP-D3(BJ)": 3.67, "CCSD(T)": 3.63}, {"member": "e⁻ + GaMe3(OMe2) → GaMe2(OMe2) + CH3⁻", "ωB97M-V": 3.3, "PBE0-D3(BJ)": 3.29, "r²SCAN-D4": 3.19, "B2GP-PLYP-D3(BJ)": 3.34, "CCSD(T)": 3.32}, {"member": "e⁻ + InMe3(OMe2) → InMe2(OMe2) + CH3⁻", "ωB97M-V": 2.8, "PBE0-D3(BJ)": 2.78, "r²SCAN-D4": 2.65, "B2GP-PLYP-D3(BJ)": 2.81, "CCSD(T)": 2.78}], "agreement": {"margin": 0.05, "all methods": {"on_each_member's_sign": {"agree": 4, "disagree": 0}, "on_each_pair's_order": {"agree": 6, "disagree": 0}}, "PBE0-D3(BJ) against ωB97M-V": {"on_each_member's_sign": {"agree": 4, "disagree": 0}, "on_each_pair's_order": {"agree": 6, "disagree": 0}, "mean_difference": -0.085, "mean_absolute_difference_as_percent_of_the_mean_size": 2.4, "mean_absolute_difference_in_changes_between_members_as_percent_of_their_mean_size": 12.4}, "r²SCAN-D4 against ωB97M-V": {"on_each_member's_sign": {"agree": 4, "disagree": 0}, "on_each_pair's_order": {"agree": 6, "disagree": 0}, "mean_difference": -0.202, "mean_absolute_difference_as_percent_of_the_mean_size": 5.7, "mean_absolute_difference_in_changes_between_members_as_percent_of_their_mean_size": 13.8}, "B2GP-PLYP-D3(BJ) against ωB97M-V": {"on_each_member's_sign": {"agree": 4, "disagree": 0}, "on_each_pair's_order": {"agree": 6, "disagree": 0}, "mean_difference": -0.0325, "mean_absolute_difference_as_percent_of_the_mean_size": 1.6, "mean_absolute_difference_in_changes_between_members_as_percent_of_their_mean_size": 10.5}, "CCSD(T) against ωB97M-V": {"on_each_member's_sign": {"agree": 4, "disagree": 0}, "on_each_pair's_order": {"agree": 6, "disagree": 0}, "mean_difference": -0.06, "mean_absolute_difference_as_percent_of_the_mean_size": 2.0, "mean_absolute_difference_in_changes_between_members_as_percent_of_their_mean_size": 11.5}}}, {"quantity": "the threshold at 0 K of dissociative ionisation, in eV", "methods_and_checks": ["A threshold is the least energy that an electron has to bring for the parts at rest, with no barrier or resonance calculated, and a negative one means that the step gives out energy. Single points in PySCF, in a triple-zeta basis with diffuse functions (quadruple zeta for CCSD(T)), on ωB97X-D3(BJ) structures, with a shared spin–orbit shift and, unless the value is vertical, zero-point energy. A member may never have been made. Each ion has the lowest form that any start reached. Other isomers weren't searched for, and may lie lower. The check that follows covers only the members that are marked as within it. On 16 measured thresholds of dissociative ionisation (of halomethanes, three hydrides and three carbonyls), ωB97M-V is off by a mean of 0.25 eV (2.1%), which passes the limit of 3% that was set beforehand, as do its trends."], "members": [{"member": "e⁻ + BMe3(OMe2) → BMe2(OMe2)⁺ + CH3 + 2 e⁻", "ωB97M-V": 8.37, "PBE0-D3(BJ)": 8.32, "r²SCAN-D4": 8.19, "B2GP-PLYP-D3(BJ)": 8.25, "CCSD(T)": 8.42}, {"member": "e⁻ + AlMe3(OMe2) → AlMe2(OMe2)⁺ + CH3 + 2 e⁻", "ωB97M-V": 8.33, "PBE0-D3(BJ)": 8.26, "r²SCAN-D4": 8.18, "B2GP-PLYP-D3(BJ)": 8.22, "CCSD(T)": 8.36}, {"member": "e⁻ + GaMe3(OMe2) → GaMe2(OMe2)⁺ + CH3 + 2 e⁻", "ωB97M-V": 8.18, "PBE0-D3(BJ)": 8.09, "r²SCAN-D4": 8.02, "B2GP-PLYP-D3(BJ)": 8.09, "CCSD(T)": 8.22}, {"member": "e⁻ + InMe3(OMe2) → InMe2(OMe2)⁺ + CH3 + 2 e⁻", "ωB97M-V": 7.86, "PBE0-D3(BJ)": 7.72, "r²SCAN-D4": 7.63, "B2GP-PLYP-D3(BJ)": 7.72, "CCSD(T)": 7.87}], "agreement": {"margin": 0.05, "all methods": {"on_each_member's_sign": {"agree": 4, "disagree": 0}, "on_each_pair's_order": {"agree": 5, "disagree": 0, "too_close_to_tell": 1}}, "PBE0-D3(BJ) against ωB97M-V": {"on_each_member's_sign": {"agree": 4, "disagree": 0}, "on_each_pair's_order": {"agree": 5, "disagree": 0, "too_close_to_tell": 1}, "mean_difference": -0.0875, "mean_absolute_difference_as_percent_of_the_mean_size": 1.1, "mean_absolute_difference_in_changes_between_members_as_percent_of_their_mean_size": 17.3}, "r²SCAN-D4 against ωB97M-V": {"on_each_member's_sign": {"agree": 4, "disagree": 0}, "on_each_pair's_order": {"agree": 5, "disagree": 0, "too_close_to_tell": 1}, "mean_difference": -0.18, "mean_absolute_difference_as_percent_of_the_mean_size": 2.2, "mean_absolute_difference_in_changes_between_members_as_percent_of_their_mean_size": 15.5}, "B2GP-PLYP-D3(BJ) against ωB97M-V": {"on_each_member's_sign": {"agree": 4, "disagree": 0}, "on_each_pair's_order": {"agree": 5, "disagree": 0, "too_close_to_tell": 1}, "mean_difference": -0.115, "mean_absolute_difference_as_percent_of_the_mean_size": 1.4, "mean_absolute_difference_in_changes_between_members_as_percent_of_their_mean_size": 9.5}, "CCSD(T) against ωB97M-V": {"on_each_member's_sign": {"agree": 4, "disagree": 0}, "on_each_pair's_order": {"agree": 5, "disagree": 0, "too_close_to_tell": 1}, "mean_difference": 0.0325, "mean_absolute_difference_as_percent_of_the_mean_size": 0.4, "mean_absolute_difference_in_changes_between_members_as_percent_of_their_mean_size": 7.7}}}, {"quantity": "the threshold at 0 K of dissociative attachment, with the electron on what remains, in eV", "methods_and_checks": ["A threshold is the least energy that an electron has to bring for the parts at rest, with no barrier or resonance calculated, and a negative one means that the step gives out energy. Single points in PySCF, in a triple-zeta basis with diffuse functions (quadruple zeta for CCSD(T)), on ωB97X-D3(BJ) structures, with a shared spin–orbit shift and, unless the value is vertical, zero-point energy. A member may never have been made. Each ion has the lowest form that any start reached. Other isomers weren't searched for, and may lie lower. Thresholds of attachment aren't checked against measurements."], "members": [{"member": "e⁻ + BMe3(OMe2) → BMe2(OMe2)⁻ (as loosely held pieces) + CH3", "note": "BMe2(OMe2)⁻ has 1 stretched or broken B–O bond (4.35 Å). Without the long bond, its pieces are C2H6B (Hirshfeld charge -0.86) and C2H6O (Hirshfeld charge -0.14). So this value isn't comparable with an intact ion's. In ωB97M-V the form found of BMe2(OMe2)⁻ lies 1.69 eV above BMe(OMe)⁻ and C2H6, which were calculated separately, so it's at best metastable, and a loose complex of those would be lower.", "ωB97M-V": 4.39, "PBE0-D3(BJ)": 4.31, "r²SCAN-D4": 4.17, "B2GP-PLYP-D3(BJ)": 4.35, "CCSD(T)": 4.28}, {"member": "e⁻ + AlMe3(OMe2) → AlMe2(OMe2)⁻ (as loosely held pieces) + CH3", "note": "AlMe2(OMe2)⁻ has 1 stretched or broken Al–O bond (4.46 Å). Without the long bond, its pieces are C2H6Al (Hirshfeld charge -0.96) and C2H6O (Hirshfeld charge -0.04). So this value isn't comparable with an intact ion's. In ωB97M-V the form found of AlMe2(OMe2)⁻ lies 1.83 eV above AlMe(OMe)⁻ and C2H6, which were calculated separately, so it's at best metastable, and a loose complex of those would be lower.", "ωB97M-V": 3.37, "PBE0-D3(BJ)": 3.21, "r²SCAN-D4": 3.19, "B2GP-PLYP-D3(BJ)": 3.35, "CCSD(T)": 3.27}, {"member": "e⁻ + GaMe3(OMe2) → GaMe2(OMe2)⁻ (as loosely held pieces) + CH3", "note": "GaMe2(OMe2)⁻ has 1 stretched or broken Ga–O bond (4.34 Å). Without the long bond, its pieces are C2H6Ga (Hirshfeld charge -0.96) and C2H6O (Hirshfeld charge -0.04). So this value isn't comparable with an intact ion's. In ωB97M-V the form found of GaMe2(OMe2)⁻ lies 1.46 eV above GaMe(OMe)⁻ and C2H6, which were calculated separately, so it's at best metastable, and a loose complex of those would be lower.", "ωB97M-V": 2.58, "PBE0-D3(BJ)": 2.5, "r²SCAN-D4": 2.41, "B2GP-PLYP-D3(BJ)": 2.62, "CCSD(T)": 2.59}, {"member": "e⁻ + InMe3(OMe2) → InMe2(OMe2)⁻ (as loosely held pieces) + CH3", "note": "InMe2(OMe2)⁻ has 1 stretched or broken In–O bond (4.41 Å). Without the long bond, its pieces are C2H6In (Hirshfeld charge -0.97) and C2H6O (Hirshfeld charge -0.03). So this value isn't comparable with an intact ion's. In ωB97M-V the form found of InMe2(OMe2)⁻ lies 1.33 eV above InMe(OMe)⁻ and C2H6, which were calculated separately, so it's at best metastable, and a loose complex of those would be lower.", "ωB97M-V": 1.84, "PBE0-D3(BJ)": 1.71, "r²SCAN-D4": 1.57, "B2GP-PLYP-D3(BJ)": 1.76, "CCSD(T)": 1.77}], "agreement": {"margin": 0.05, "all methods": {"on_each_member's_sign": {"agree": 4, "disagree": 0}, "on_each_pair's_order": {"agree": 6, "disagree": 0}}, "PBE0-D3(BJ) against ωB97M-V": {"on_each_member's_sign": {"agree": 4, "disagree": 0}, "on_each_pair's_order": {"agree": 6, "disagree": 0}, "mean_difference": -0.113, "mean_absolute_difference_as_percent_of_the_mean_size": 3.7, "mean_absolute_difference_in_changes_between_members_as_percent_of_their_mean_size": 3.4}, "r²SCAN-D4 against ωB97M-V": {"on_each_member's_sign": {"agree": 4, "disagree": 0}, "on_each_pair's_order": {"agree": 6, "disagree": 0}, "mean_difference": -0.21, "mean_absolute_difference_as_percent_of_the_mean_size": 6.9, "mean_absolute_difference_in_changes_between_members_as_percent_of_their_mean_size": 4.0}, "B2GP-PLYP-D3(BJ) against ωB97M-V": {"on_each_member's_sign": {"agree": 4, "disagree": 0}, "on_each_pair's_order": {"agree": 6, "disagree": 0}, "mean_difference": -0.025, "mean_absolute_difference_as_percent_of_the_mean_size": 1.5, "mean_absolute_difference_in_changes_between_members_as_percent_of_their_mean_size": 4.5}, "CCSD(T) against ωB97M-V": {"on_each_member's_sign": {"agree": 4, "disagree": 0}, "on_each_pair's_order": {"agree": 6, "disagree": 0}, "mean_difference": -0.0675, "mean_absolute_difference_as_percent_of_the_mean_size": 2.4, "mean_absolute_difference_in_changes_between_members_as_percent_of_their_mean_size": 4.6}}}]}